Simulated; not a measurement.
{"formula": "KNaPaTe3", "space_group": "P2_1/m", "property": "effective masses", "method": {"name": "r²SCAN+rVV10 without spin–orbit coupling or phonons, as the bare bands' conductivity masses, averaged over each edge's carriers at 300 K", "program": "The DFT code and BoltzTraP2 26.3.1"}, "notes": ["A carrier's mass is the harmonic mean over directions.", "The distance to the next band is the least at one k-point, among the states within 0.1 eV of the edge.", "The moments are held in their order, which a real crystal may have lost at 300 K. Another order, even of nearly the same energy, can halve or double a heavy mass.", "Values are capped at 50 mₑ. A heavier mass is only rough, and the interpolation's noise can make it far too light.", "In reality an actinide's 5f bands are much changed by spin–orbit coupling and by correlation, which are left out, so the figures for any edge that is made of them are only a rough guide.", "The remaining notes are on the crystal's structure and ground state.", "Few compounds of Pa have been made, so a missing competing phase is likelier than usual.", "A partly filled 5f shell has several states in r²SCAN, and a calculation can end in one that is up to 0.1 eV per atom above the lowest, with another gap and another ranking of the magnetic orders.", "With moments on an open 5f shell, the gap in r²SCAN+rVV10 was typically one to two thirds of HSE06's in our tests, both without spin–orbit coupling, which may narrow them.", "With spin–orbit coupling a gap in r²SCAN+rVV10 is usually too narrow, so it needn't be nearer the real one than the gap without.", "r²SCAN+rVV10 can choose the wrong magnetic order, or give one to a crystal that really has none."], "caution": "Some of these results are doubtful; see the notes after them.", "values": {"electron_mass_mₑ": 40, "electron_masses_by_direction_mₑ": {"along b": 20, "at 19° from c": "over 50", "at 19° from the normal to the bc plane": "over 50"}, "electron_density_of_states_mass_mₑ": 12, "effective_density_of_conduction_states_at_300_K_per_cm3": 1e+21, "distance_to_the_next_conduction_band_of_its_spin_eV": 0.04, "hole_mass_mₑ": "over 50", "hole_masses_by_direction_mₑ": {"along c": "over 50", "along b": "over 50", "normal to the bc plane": "over 50"}, "hole_density_of_states_mass_mₑ": 22, "effective_density_of_valence_states_at_300_K_per_cm3": 2.6e+21, "distance_to_the_next_valence_band_of_its_spin_eV": 0.02}, "structure": {"cell": {"a": 8.412, "b": 4.567, "c": 10.953, "beta": 92.67}, "sites": [["K", "2e", 0.0796, 0.25, 0.1649], ["Na", "2e", 0.7659, 0.25, 0.5048], ["Pa", "2e", 0.4111, 0.25, 0.8138], ["Te", "2e", 0.1092, 0.25, 0.6649], ["Te", "2e", 0.4353, 0.25, 0.3289], ["Te", "2e", 0.7064, 0.25, 0.0105]], "relaxed_in": "r²SCAN+rVV10", "starting_structure": "a calculated one from the Alexandria database"}, "ground_state": {"method": "r²SCAN+rVV10", "program": "dft", "energy_above_hull_meV_per_atom": 45, "magnetic_order": "antiferromagnetic"}, "notes_on_the_results": {"notes": ["Electrons: 20.4 mₑ along b, 66 at 19° from c and 99 at 19° from the normal to the bc plane, with a harmonic mean of 40.4. Their density-of-states mass, with all bands and valleys, is 11.8 mₑ. At the edge's own wavevector, the next band of its spin lies 0.09 eV higher. Among the states within 0.1 eV of the edge, that vertical distance falls to about 0.04 eV.", "Holes: 250 mₑ along c, 330 along b and 2600 normal to the bc plane, with a harmonic mean of 410. Their density-of-states mass, with all bands and valleys, is 21.9 mₑ. At the edge's own wavevector, the next band of its spin lies 0.05 eV lower. Among the states within 0.1 eV of the edge, that vertical distance falls to about 0.02 eV.", "The gap of these bands, 0.77 eV, is well under HSE06's, 1.95, so their edges may be other states than the real ones, or have other shapes.", "The magnetic cell is twice as large as the crystal's primitive cell. That folds the bands, so the next band can be the same one, brought from another wavevector.", "The remaining notes are on the crystal's structure and ground state.", "The ground state's moments on protactinium are the spins alone, without the orbital moments that spin–orbit coupling brings. The real moments on protactinium, and their order, may be quite different, or they may vanish.", "The ground state's band edges weren't searched for again with spin–orbit coupling, so its gap with that may be too wide."], "on_the_method": {"known_error": "We have no test on magnets or on bands as narrow as its electrons' and holes', whose masses depend strongly on the functional, and whose real carriers often hop as small polarons."}}, "run_times": {"this_property": ["r²SCAN+rVV10 single point with band energies, 6 runs (24 atoms, 48 k-points, spin-polarised): from 72 s (bands at 1 k-point) to 6.2 min (bands at 320 k-points) on 16 vCPUs (Intel Xeon), summing to 22 min.", "BoltzTraP2, band interpolation and Boltzmann transport (24 atoms, 20 bands, 256 irreducible k-points): 5 s on 4 vCPUs (Intel Xeon).", "Together these used 5.8 vCPU-hours."]}}